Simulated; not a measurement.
{"what": "The least recoil energy that knocks SiF off a surface, as in sputtering and in the ion step of plasma atomic layer etching", "surface": "a rearranged form of amorphous SiO₂ with free OH, then modified (added HF: 2 in the cell, or 1.4 per nm²)", "kick": "It's given to the group SiF, led by its Si, along the outward normal. All its atoms get the same velocity, whereas a real collision usually hits one. Of a recoil of the Si alone, only 60% would be the motion of the group as a whole, so its threshold could be quite different.", "series": "Other records change the material, its ending, the modifier, its coverage, the kicked atoms or the angle.", "method": "Born–Oppenheimer molecular dynamics in plane-wave PAW DFT, with r²SCAN in VASP, a cutoff of 400 eV and no dipole correction. It has Γ alone, Gaussian smearing of 0.08 eV, whose free energy it follows, and the PAW files F, H, O and Si.", "search": "The kicked atoms are given one common velocity, and the rest start still, at 0 K. Velocity Verlet moves them on VASP's forces, with no thermostat and a time step that keeps each move under about 0.1 Å. As bonds stretch, the electrons are solved again from spin-polarised starts, and a lower state is taken. A trial near the threshold then goes back to about where that state became the lower. The energy that it still gains is added to the outward motion of the kicked atoms and their ligands. A trial ends once the leading atom has turned back, or has come clear, with whatever it carries, by 2.5 Å more than the covalent radii's sum and at least 4 Å, or by 0.8 Å less once it's over the whole slab and pulled by under 0.2 eV/Å. One that does neither in 1.6 ps or 700 steps, or that nears the slab's next image, counts as not leaving. One that is clear counts as leaving if it has energy to spare. That is its kinetic energy along the normal, less the binding that remains and the numerical drift of the total energy, of which a hot molecule, or one with atoms that weren't kicked, is charged only its rise's share. The binding comes from the slab and the fragment calculated apart, each neutral and as it stands. Kicks are tried until one that takes it off and one that doesn't lie within 6%. That assumes that a stronger kick never does less, which can fail where the atom runs into others or can take them with it. Where that seemed likely, a weaker kick was tried too.", "limits": "This is one site and one direction, and counts only the first flight. What leaves is taken to be neutral, and the electrons stay in their lowest state that was found. Their total spin is free to change, which a real flight may be too quick for, and would then cost more. There are no vibrations, which would spread the threshold, and no spin–orbit coupling, which would lower it for a heavy open-shell atom. It isn't the ion energy at which sputtering begins, since an ion passes on only part of its energy, and that has to be turned outwards.", "check_against_measurements": "Three thresholds in r²SCAN were checked against electron-beam damage. A threshold's largest part is the energy to free an atom, which was checked by 24 elements' cohesive energies, without zero-point or spin–orbit terms. In r²SCAN those are a mean of 0.36 eV (6%) off, and the differences between elements 0.51 eV (25%), of which 94% have the right sign. The three thresholds meet the marks that were set beforehand, and those differences miss theirs, of 20%. Neither check has a surface of this sort, so it's unchecked.", "slab": "F₂H₁₀O₅₈Si₂₉, over 145 Å². The slab was cut from a glass that the learned potential PET-MAD-S 1.6 quenched from the melt, and that r²SCAN+rVV10 relaxed to zero stress. Its lower part is held, and the cut bonds there are capped with H or OH. That potential chose which silanols to condense, and annealed the top, and r²SCAN+rVV10 then chose among several forms. This is one patch of 1.5 nm² of one glass, whose sites differ from each other and from other patches'. It has strained small rings, and hollows about 5 Å deep. Its two silanols are a vicinal pair, with no hydrogen bond. One top Si is strongly flattened, and may be unusually reactive. All that, and any count in its name, describes the surface as it was first made. A further search with nothing added, on learned potentials and then in DFT, found a rearranged form, which is the start here. Its energy against the first, in eV a cell, is -2.41 in r²SCAN+rVV10, -2.19 in RPBE and -2.13 in rev-vdW-DF2. Back bonds broken: 4 Si–O. New ones: 4 Si–O. Pairs of tetrahedra that share an edge, which may be unusually reactive: 1, against 0 at first. A real surface needn't have this form. The modified layer is the lowest, in r²SCAN+rVV10 in our DFT code, of those that learned potentials proposed after 3,162 trial structures. A plasma leaves a layer that is less ordered, and often thicker. Its lattice is r²SCAN+rVV10's, from our DFT code. Its free atoms were relaxed in r²SCAN in VASP, to a largest force of 0.03 eV/Å.", "threshold_in_r²SCAN": {"eV": 24.2, "between_eV": [24.03, 25.35], "found": "where the spare energy vanishes, by interpolation", "the_Si_leaves_just_above_it_as": "SiF", "ratio_to_the_frozen_removal_energy": 1.52, "note": "After a kick of 24.03 eV, SiF comes clear, but too slowly along the normal to get away. It then still has 1.7 eV of sideways motion, and wasn't followed further, so it might bounce off, and a kick under this threshold remove it in the end."}, "the_kicked_atoms": {"about": "In r²SCAN, before the kick. Bonds are judged by distance, up to 1.25 times the covalent radii's sum, but none is counted between a compound's cations, and only one for an H on a non-metal. Bader's charges scatter by about 0.1 e between like atoms.", "kicked_mass_Da": 47.1, "depth_of_the_Si_under_the_highest_atom_Å": 1.51, "bonds_to_the_rest_Å": {"Si–O": [1.61, 1.62, 1.63]}, "bonds_within_the_group_Å": {"Si–F": [1.58]}, "Bader_charges_e": {"the_kicked_Si": 3.25, "the_whole_group": 2.41, "mean_of_the_atoms_that_hold_it": {"O": -1.62}}, "the_slab's_gap_on_these_k_points_eV": 6.47}, "frozen_removal_energy": {"about": "The energy to take the kicked atoms far away with every atom frozen, theirs and the slab's, as single points on the r²SCAN structure. The slab and the free atoms are each neutral, and each the lowest that a few starting spins led to. The other methods start from r²SCAN's electronic states, and only rVV10 has long-range dispersion. Nothing relaxes, so it's more than a desorption energy.", "eV": {"r²SCAN": 15.98, "r²SCAN+rVV10": 16.12, "PBEsol": 16.01, "RPBE": 14.55, "HSE06": 15.83}, "the_methods": "agree that it costs energy", "spread_eV": 1.57, "spread_%_of_r²SCAN's": 9.8, "moments_in_r²SCAN_μB": {"free SiF": 1, "the slab that is left": 3.0}}, "trials_in_r²SCAN": [{"kick_eV": 22.67, "outcome": "the Si turned back", "after_fs": 138, "steps_calculated": 109, "highest_rise_of_the_group's_centre_Å": 3.96, "gained_by_changes_of_spin_state_eV": 0.03, "drift_of_the_total_energy_%_of_the_kick": 0.3}, {"kick_eV": 24.03, "outcome": "SiF comes clear, but would fall back", "after_fs": 154, "steps_calculated": 119, "highest_rise_of_the_group's_centre_Å": 5.59, "kinetic_energy_along_the_normal_eV": 0.45, "binding_that_remains_eV": 0.88, "spare_eV": -0.5, "gained_by_changes_of_spin_state_eV": 0.01, "drift_of_the_total_energy_%_of_the_kick": 0.5}, {"kick_eV": 25.35, "outcome": "SiF leaves", "after_fs": 101, "steps_calculated": 85, "highest_rise_of_the_group's_centre_Å": 5.58, "kinetic_energy_along_the_normal_eV": 4.15, "binding_that_remains_eV": 0.85, "spare_eV": 3.13, "gained_by_changes_of_spin_state_eV": 0.15, "drift_of_the_total_energy_%_of_the_kick": 0.9}, {"kick_eV": 28.34, "outcome": "SiF leaves", "after_fs": 69, "steps_calculated": 70, "highest_rise_of_the_group's_centre_Å": 4.94, "kinetic_energy_along_the_normal_eV": 8.6, "binding_that_remains_eV": 0.43, "spare_eV": 8.02, "gained_by_changes_of_spin_state_eV": 0.18, "drift_of_the_total_energy_%_of_the_kick": 0.6}], "the_slowest_flight_that_left": {"about": "In r²SCAN, after the kick of 25.35 eV. The rise, the kinetic energy and the pull are along the normal, for the centre of mass of the kicked atoms with any ligands that hung on them, less any that have broken away. Their moment is that within the PAW spheres, which hold only part of it.", "columns": ["fs", "rise_Å", "kinetic_energy_eV", "the_cell's_potential_energy_eV", "pull_back_eV_per_Å", "moment_μB"], "rows": [[5.33, 0.53, 22.33, 2.93, 10.21, 0.0], [10.88, 1.03, 16.51, 7.91, 12.31, 0.0], [18.01, 1.55, 11.09, 12.38, 6.7, 0.04], [26.23, 2.08, 8.93, 14.5, 2.73, 0.03], [34.57, 2.56, 7.63, 15.5, 2.63, 0.0], [43.51, 3.04, 6.47, 15.59, 2.11, 0.0], [53.23, 3.52, 5.62, 15.86, 1.48, 0.01], [64.61, 4.05, 4.98, 16.23, 0.99, 0.11], [75.1, 4.52, 4.58, 17.51, 0.68, 0.18], [87.1, 5.03, 4.31, 17.77, 0.39, 0.2], [99.02, 5.52, 4.16, 18.05, 0.26, 0.17]], "hardest_pull_eV_per_Å": 12.4, "at_a_rise_of_Å": 0.95, "as_SiF_comes_clear": {"angle_from_the_normal_deg": 24, "kinetic_energy_of_its_sideways_motion_eV": 0.79, "kinetic_energy_of_its_rotation_and_vibration_eV": 0.19, "kinetic_energy_of_the_slab_eV": 2.03, "largest_move_of_an_atom_of_the_slab_Å": 1.6}}, "tests_of_the_method": {"The frozen removal energy in r²SCAN on a shifted 2×2 mesh": {"eV": 15.97, "difference_eV": 0.0, "difference_%": 0.0}}, "structure": {"about": "In Å, with atoms counted from 0.", "cell": [[12.048, 0.0, 0.0], [-0.184, 12.041, 0.0], [0.0, 0.0, 24.9]], "symbols": ["O", "Si", "Si", "Si", "O", "Si", "O", "O", "O", "O", "O", "O", "O", "O", "O", "O", "Si", "Si", "Si", "Si", "Si", "O", "O", "O", "O", "O", "H", "H", "O", "O", "H", "H", "H", "H", "Si", "Si", "O", "O", "O", "O", "Si", "O", "O", "Si", "O", "O", "Si", "Si", "O", "Si", "Si", "O", "O", "Si", "O", "O", "O", "Si", "O", "O", "Si", "O", "O", "O", "O", "O", "Si", "Si", "O", "Si", "O", "O", "Si", "O", "O", "O", "O", "H", "H", "F", "O", "O", "O", "Si", "Si", "O", "O", "O", "O", "Si", "O", "Si", "Si", "O", "O", "H", "O", "F", "H"], "positions": [[8.161, 3.645, 3.092], [6.606, 3.958, 3.436], [6.571, 8.685, 3.449], [0.771, 0.764, 3.654], [7.192, 10.182, 3.744], [9.444, 3.98, 4.027], [5.076, 8.57, 4.086], [7.549, 7.546, 4.092], [5.941, 2.668, 4.148], [2.237, 0.405, 4.21], [6.488, 5.182, 4.481], [9.145, 0.083, 4.704], [11.695, 0.874, 4.784], [9.067, 5.368, 4.81], [3.884, 10.753, 4.875], [9.703, 2.679, 4.951], [7.654, 6.183, 4.968], [7.948, 10.878, 5.0], [10.2, 1.178, 5.301], [4.285, 9.267, 5.312], [3.326, 0.06, 5.346], [8.806, 9.659, 5.647], [2.968, 8.441, 5.835], [6.863, 11.426, 6.101], [5.329, 9.28, 6.562], [2.308, 11.819, 6.685], [5.891, 4.253, 2.189], [6.495, 8.504, 2.0], [0.771, 2.226, 2.933], [0.269, 11.59, 2.618], [10.634, 4.226, 3.212], [2.94, 4.14, 3.884], [1.397, 2.37, 2.221], [11.44, 11.547, 2.236], [2.925, 4.28, 5.38], [5.324, 2.504, 5.621], [4.472, 1.143, 5.635], [2.991, 5.859, 5.687], [4.295, 3.678, 6.002], [1.67, 3.564, 6.169], [2.804, 7.087, 6.698], [6.605, 2.604, 6.587], [10.252, 1.058, 6.915], [9.168, 9.549, 7.267], [10.671, 10.025, 7.643], [11.673, 3.046, 7.857], [1.235, 3.243, 7.719], [7.033, 11.603, 7.678], [8.974, 3.181, 7.865], [10.295, 2.22, 8.058], [7.481, 2.528, 7.925], [1.366, 6.867, 7.419], [7.805, 0.967, 8.179], [2.133, 0.264, 8.193], [1.974, 1.885, 8.226], [0.544, 11.623, 8.6], [1.666, 4.538, 8.617], [11.513, 10.473, 8.971], [5.519, 11.616, 8.194], [3.128, 11.843, 9.232], [1.075, 6.05, 8.805], [6.567, 3.129, 9.098], [0.254, 9.211, 9.593], [10.2, 1.559, 9.533], [10.45, 11.057, 10.049], [11.562, 5.913, 9.265], [6.823, 0.29, 11.401], [9.855, 0.343, 10.555], [1.771, 9.054, 11.699], [0.865, 8.185, 10.687], [6.567, 1.884, 11.421], [10.421, 0.876, 11.98], [11.182, 5.945, 10.876], [-0.355, 7.391, 11.429], [1.742, 6.998, 9.958], [8.077, 12.026, 10.716], [-0.047, 4.799, 11.676], [11.676, 3.894, 11.704], [2.22, 8.61, 12.424], [6.903, -0.189, 12.906], [7.348, 6.449, 6.526], [4.007, 7.255, 7.796], [8.99, 8.026, 7.779], [5.036, 8.502, 8.002], [7.705, 7.06, 7.967], [8.081, 10.447, 8.11], [6.443, 7.92, 8.531], [4.452, 9.51, 9.149], [7.972, 5.91, 9.059], [4.571, 11.121, 9.386], [9.612, 5.755, 11.102], [8.067, 5.815, 10.683], [6.367, 3.302, 10.684], [5.382, 11.522, 10.746], [7.378, 7.098, 11.385], [6.73, 7.602, 10.882], [7.384, 4.432, 11.2], [4.886, 3.778, 10.947], [10.255, 0.359, 12.775]], "held_atoms": [0, 1, 2, 3, 4, 5, 6, 7, 8, 9, 10, 11, 12, 13, 14, 15, 16, 17, 18, 19, 20, 21, 22, 23, 24, 25, 26, 27, 28, 29, 30, 31, 32, 33], "kicked_atoms": [66, 79], "direction_of_the_kick": [0, 0, 1], "moves_of_over_0.2_Å_by_the_end_of_the_trial_at_25.35_eV": {"O 41": [-0.35, 0.01, 0.62], "O 48": [-0.15, -0.03, 0.28], "Si 50": [-0.05, -0.26, 0.49], "O 52": [0.19, -0.15, -0.2], "O 58": [0.15, -0.09, 0.38], "O 61": [0.44, -0.92, 0.89], "O 64": [0.21, 0.09, 0.1], "Si 66": [-0.13, 1.04, 5.63], "Si 67": [0.42, 0.11, 0.23], "O 70": [0.2, 0.57, 1.48], "O 71": [0.76, 0.27, -0.02], "O 75": [0.59, -0.08, 0.78], "H 78": [0.46, 0.2, -0.48], "F 79": [-0.23, 1.6, 5.51], "Si 89": [-0.17, -0.16, 0.06], "Si 92": [0.19, -0.25, 0.73], "O 93": [-1.05, -0.71, 0.39], "O 94": [-0.16, -0.17, 0.04], "F 97": [0.1, -0.53, 0.33], "H 98": [0.72, 0.41, 0.05]}}, "run_times": ["r²SCAN relaxation in VASP (99 atoms): 886 s on 16 vCPUs (AMD EPYC).", "single point in VASP (r²SCAN), 7 runs (97 to 99 atoms): 95 to 2,299 s each on 16 vCPUs (AMD EPYC, Intel Xeon).", "single points of a free atom or molecule in VASP, in several spin states (r²SCAN), 4 runs (2 atoms): 36 to 286 s each on 16 vCPUs (AMD EPYC, Intel Xeon).", "a leg of a r²SCAN trajectory in VASP, 22 runs (99 atoms): 3,650 to 6,366 s each on 16 vCPUs (AMD EPYC, Intel Xeon).", "single points in VASP (r²SCAN, r²SCAN+rVV10, PBEsol, RPBE), 2 runs (97 to 99 atoms): 164 to 558 s each on 16 vCPUs (Intel Xeon).", "single points of a free atom or molecule in VASP, in several spin states (r²SCAN, r²SCAN+rVV10, PBEsol, RPBE) (2 atoms): 59 s on 16 vCPUs (Intel Xeon).", "r²SCAN single point in VASP, with Bader's charges by critic2 (99 atoms): 124 s on 16 vCPUs (AMD EPYC).", "single points in VASP (r²SCAN, HSE06), 2 runs (97 to 99 atoms): 484 to 1,033 s each on 16 vCPUs (AMD EPYC, Intel Xeon).", "single points of a free atom or molecule in VASP, in several spin states (r²SCAN, HSE06) (2 atoms): 51 s on 16 vCPUs (AMD EPYC)."]}